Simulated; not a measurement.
{"formula": "YAlC", "space_group": "Cmcm", "property": "Seebeck coefficient against doping and temperature", "of": {"carriers": "holes"}, "method": {"name": "Boltzmann equation at a constant relaxation time, on r²SCAN's bands with spin–orbit coupling and without rVV10", "program": "The DFT code and BoltzTraP2 26.3.1", "known_error": "In our tests on six undoped semimetals at 300 K, it had the wrong sign in four, and missed the measured coefficients by 9 to 177 μV/K. In later tests with the DFT code on ScAs and WSi₂, whose bands overlap by over 1 eV, it had the right signs, and missed their small coefficients by up to 7 μV/K. Our only test on a doped crystal whose bands overlap by over 0.1 eV in r²SCAN was Cu₃SbSe₄, which is really a semiconductor, and there it missed measured coefficients by up to 340 μV/K."}, "notes": ["Each mass is that of one parabolic band with as many holes and the same conductivity or Seebeck coefficient. Those are of the holes alone, and count the undoped crystal's own among them.", "The values without an axis are for grains of all orientations side by side.", "While one sign of carrier conducts, the coefficient depends on how the relaxation time changes with energy, and not on its length. The second set of values has scattering in proportion to the density of states, which in doped crystals missed measurements by more, nearly always falling short, and sometimes had the wrong sign. Among undoped semimetals it had the measured sign in CoSi, NbP, NbAs, TaAs and ScAs, but on r²SCAN's bands not in Fe₂VAl.", "Doping only moves the Fermi level in the static crystal's bands, which is crude at 10²¹ per cm³. Phonon drag and polarons are left out, and whether the crystal can be so doped or so heated isn't calculated."], "caution": "Some of these results are doubtful; see the notes after them.", "values": {"net_doping_per_cm3": [1e+18, 1e+19, 1e+20, 1e+21], "seebeck_coefficient_microvolt_per_K": {"300 K": [-9, -9, -10, -2], "600 K": [-15, -15, -15, -3], "900 K": [-17, -17, -17, -3]}, "seebeck_coefficient_with_scattering_by_density_of_states_microvolt_per_K": {"300 K": [-1, -1, -1, 3], "600 K": [3, 3, 3, 3], "900 K": [6, 6, 6, 3]}, "seebeck_coefficient_by_axis_microvolt_per_K": {"a": {"300 K": [-19, -19, -21, -1], "600 K": [-31, -31, -32, -4], "900 K": [-31, -31, -31, -4]}, "b": {"300 K": [-5, -5, -6, -4], "600 K": [-8, -8, -9, -4], "900 K": [-8, -8, -8, -2]}, "c": {"300 K": [-7, -7, -7, -1], "600 K": [-12, -12, -12, -2], "900 K": [-16, -16, -15, -3]}}, "conductivity_over_relaxation_time_1e18_per_ohm_m_s": {"300 K": [160, 160, 150, 130], "600 K": [150, 150, 150, 130], "900 K": [150, 150, 150, 140]}, "conductivity_over_relaxation_time_by_axis_1e18_per_ohm_m_s": {"a": {"300 K": [110, 110, 110, 66], "600 K": [110, 100, 100, 77], "900 K": [100, 100, 100, 87]}, "b": {"300 K": [130, 130, 130, 110], "600 K": [120, 120, 120, 110], "900 K": [120, 120, 120, 120]}, "c": {"300 K": [230, 230, 230, 200], "600 K": [230, 230, 230, 210], "900 K": [230, 230, 230, 220]}}, "undoped_seebeck_coefficient_microvolt_per_K": {"300 K": -9, "600 K": -15, "900 K": -17}, "undoped_seebeck_coefficient_with_scattering_by_density_of_states_microvolt_per_K": {"300 K": -1, "600 K": 3, "900 K": 6}, "undoped_seebeck_coefficient_by_axis_microvolt_per_K": {"a": {"300 K": -19, "600 K": -30, "900 K": -31}, "b": {"300 K": -5, "600 K": -8, "900 K": -8}, "c": {"300 K": -7, "600 K": -12, "900 K": -16}}, "undoped_conductivity_over_relaxation_time_1e18_per_ohm_m_s": {"300 K": 160, "600 K": 150, "900 K": 150}, "undoped_conductivity_over_relaxation_time_by_axis_1e18_per_ohm_m_s": {"a": {"300 K": 110, "600 K": 110, "900 K": 100}, "b": {"300 K": 130, "600 K": 120, "900 K": 120}, "c": {"300 K": 230, "600 K": 230, "900 K": 230}}, "undoped_carriers_of_each_sign_per_cm3": {"300 K": 8.8e+20, "600 K": 9e+20, "900 K": 9.5e+20}, "fermi_level_below_the_valence_band_top_eV": {"300 K": [0.66, 0.66, 0.67, 0.81], "600 K": [0.66, 0.66, 0.67, 0.81], "900 K": [0.67, 0.67, 0.68, 0.81]}, "conductivity_mass_in_electron_masses": {"300 K": [0.43, 0.43, 0.43, 0.46], "600 K": [0.43, 0.43, 0.43, 0.45], "900 K": [0.43, 0.43, 0.43, 0.46]}, "seebeck_mass_in_electron_masses": {"300 K": [0.47, 0.47, 0.48, 0.8], "600 K": [0.53, 0.53, 0.55, 0.78], "900 K": [0.59, 0.59, 0.6, 0.75]}, "overlap_of_these_bands_eV": 1.12}, "structure": {"cell": {"a": 3.401, "b": 11.404, "c": 5.036}, "sites": [["Y", "4c", 0, 0.1723, 0.25], ["Al", "4c", 0, 0.4293, 0.25], ["C", "4c", 0, 0.8277, 0.25]], "relaxed_in": "r²SCAN+rVV10", "starting_structure": "a calculated one from the Materials Cloud three-dimensional crystals database, as copied in the data set Massive Atomic Diversity"}, "ground_state": {"method": "r²SCAN+rVV10", "program": "dft", "energy_above_hull_meV_per_atom": 4, "magnetic_order": "none"}, "notes_on_the_results": {"notes": ["The undoped crystal's own electrons and holes change the coefficient by 10 μV/K or more up to 10²¹ per cm³ at 300 K, up to 10²¹ at 600 K and up to 10²¹ at 900 K, and the second set's often at heavier doping and lower temperature too. Those values, of which some even have their sign reversed, hang on the overlap, and on giving electrons and holes the same relaxation time. r²SCAN can close a real gap. HSE06 gives these bands no gap.", "The bands have an overlap of 1.12 eV, against an overlap of 1.08 eV without spin–orbit coupling. A narrow gap or an overlap can change much with the method, and these results with it.", "Within 0.3 eV of their top, the valence bands have maxima at a point near k = (0, 1, 0.07) (2 valleys) and at a point near k = (0.19, 0.94, 0) (2 valleys, 0.22 eV lower). Here k is in the reciprocal axes of the conventional cell. Valleys with a barrier of under 15 meV between them count as one.", "BoltzTraP2 interpolated the bands from 787 k-points that symmetry leaves distinct, and misses further points in and around the overlap by about 5 meV.", "If the real crystal has a gap, even HSE06 may leave it too narrow or closed, since the structure was relaxed without one, which can move the bonds that set it.", "The undoped values hang on the overlap, and the coefficient above all on the assumption that electrons and holes have the same relaxation time. At 600 and 900 K the two sets disagree even in its sign, so the bands alone don't settle it.", "No doping that was calculated gives the coefficient the carriers' own sign, so they have no power factor."]}, "run_times": {"this_property": ["r²SCAN single point, 2 runs (6 atoms): 5 s (120 k-points) and 12 s (900 k-points) on 4 vCPUs (AMD EPYC).", "r²SCAN single point with band energies (6 atoms, 480 k-points, bands at 374 k-points): 9 s on 16 vCPUs (AMD EPYC).", "r²SCAN+SOC single point with band energies, 4 runs (6 atoms, 560 k-points): from 11 s (bands at 83 k-points) to 17 s (bands at 254 k-points) on 16 vCPUs (AMD EPYC), summing to 61 s.", "BoltzTraP2, band interpolation and Boltzmann transport (6 atoms, 7 bands, 787 irreducible k-points): 31 s on 4 vCPUs (Intel Xeon).", "BoltzTraP2, band interpolation and search for valleys (6 atoms, 7 bands, 787 irreducible k-points): 25 s on 4 vCPUs (Intel Xeon).", "Together these used 24 vCPU-minutes."]}}